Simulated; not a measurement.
{"formula": "Sr2Pt4Ge3Bi", "space_group": "P-4m2", "property": "plasma frequency and Fermi velocity", "method": {"name": "r²SCAN", "program": "The DFT code and BoltzTraP2 26.3.1", "known_error": "In our tests on 28 metals, its plasma frequencies missed the measured ones by 13% in the median and were mostly too high, most of all in the magnets Fe and FeSn, at 1.7 and 2.6 times the measured."}, "notes": ["BoltzTraP2 interpolated the bands from 605 irreducible k-points. The sums over the Fermi surface are at 300 K, without spin–orbit coupling. The plasma frequency is Drude's, unscreened. All electrons are taken to have one mean free path λ, which isn't calculated. Correlations that make electrons heavier are left out."], "values": {"plasma_frequency_eV": 4.58, "rms_fermi_velocity_1e5_m_per_s": 6.2, "resistivity_times_mean_free_path_1e-16_ohm_m2": 15.3, "lowest_plasma_frequency_eV": 2.88, "highest_plasma_frequency_eV": 5.23, "resistivity_times_mean_free_path_along_best_axis_1e-16_ohm_m2": 11.5, "resistivity_times_mean_free_path_along_worst_axis_1e-16_ohm_m2": 46.6}, "structure": {"cell": {"a": 4.543, "c": 10.243}, "sites": [["Sr", "2g", 0, 0.5, 0.2407], ["Pt", "1a", 0, 0, 0], ["Pt", "1b", 0.5, 0.5, 0], ["Pt", "2g", 0, 0.5, 0.6466], ["Ge", "1c", 0.5, 0.5, 0.5], ["Ge", "2g", 0, 0.5, 0.8867], ["Bi", "1d", 0, 0, 0.5]], "relaxed_in": "r²SCAN", "starting_structure": "a calculated one from the Alexandria database"}, "ground_state": {"method": "r²SCAN", "program": "dft", "energy_above_hull_meV_per_atom": 57, "magnetic_order": "none"}, "notes_on_the_results": {"notes": ["The plasma frequency is 5.23 eV in the ab plane and 2.88 along c, with a root mean square of 4.58. On their own k-mesh, these sums have 0.44 states per eV and atom at the Fermi level.", "The resistivity times λ is 11.5 × 10⁻¹⁶ Ω m² in the ab plane and 46.6 along c, with a harmonic mean of 15.3."]}, "run_times": {"this_property": ["r²SCAN single point with band energies (10 atoms, 216 k-points, bands at 50 k-points): 31 s on 4 vCPUs (AMD EPYC).", "r²SCAN single point with band energies, 6 runs (10 atoms, 216 k-points): from 16 s (bands at 105 k-points) to 41 s (bands at 320 k-points) on 16 vCPUs (AMD EPYC), summing to 3.1 min.", "BoltzTraP2, band interpolation and Boltzmann transport, 4 runs (10 atoms, 6 bands): from 5 s (50 irreducible k-points) to 8 s (605 irreducible k-points) on 4 vCPUs (AMD EPYC), summing to 25 s.", "Together these used 54 vCPU-minutes."]}}